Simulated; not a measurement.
{"formula": "PbBi2TeO8", "space_group": "Cmmm", "property": "orbital make-up of the electronic states", "method": {"name": "r²SCAN, with Löwdin's projections of the states", "program": "our DFT code", "known_error": "In our tests on 61 crystals, our DFT code and VASP agreed within 0.05 eV on a centre and 1 point on a share nine times in ten, but another choice of orbitals often changes a share by 10 to 60% of itself, and typically moves a centre by 0.1 eV, or by 0.3 for an early metal's d and 0.7 for a metal's p."}, "notes": ["Our DFT code projects the states on free atoms' orbitals, made orthogonal by Löwdin's method, and our own script averages over energy, so counts and shares are approximate.", "A shell's centre is the mean energy of the middle 80% of its filled states, over all its element's atoms, and its marks are the means around their 10% and 90% points. Its count includes its share of the bonds, so a formally empty shell has one too.", "What a shell has below the lowest energy that is counted, as in the 2s bands of N, O and F, is left out, so its count can be short.", "Energies are from the valence-band top, and states are counted down to −12 eV, or −17 for Pb 6s, Bi 6s and Te 5s. A shell may have gaps between its marks, so its centre is a mean and needn't be a level. Weight in a distant band can pull a mark far out, and the centre too.", "The shares of the highest filled and the lowest empty state are means over any states that are degenerate with them. Those within 0.3 eV can differ, since a flatter band nearby can outweigh that state.", "The rest of the states lies in shells that aren't named, such as most elements' outer s, or in no orbital, as between the atoms.", "These states are calculated without spin–orbit coupling, which would split Bi 6p, Pb 6p and Te 5p."], "values": {"filled_shells": {"Pb 6s": {"electrons_per_atom": 1.0, "centre_eV": -8.22, "lower_mark_eV": -10.3, "upper_mark_eV": -5.4}, "Pb 6p": {"electrons_per_atom": 0.9, "centre_eV": -4.58, "lower_mark_eV": -6.3, "upper_mark_eV": -2.9}, "Bi 6s": {"electrons_per_atom": 1.8, "centre_eV": -8.6, "lower_mark_eV": -11.3, "upper_mark_eV": -0.9}, "Bi 6p": {"electrons_per_atom": 1.2, "centre_eV": -4.81, "lower_mark_eV": -7.3, "upper_mark_eV": -3.0}, "Te 5s": {"electrons_per_atom": 0.7, "centre_eV": -10.66, "lower_mark_eV": -11.9, "upper_mark_eV": -7.7}, "Te 5p": {"electrons_per_atom": 1.3, "centre_eV": -6.31, "lower_mark_eV": -7.6, "upper_mark_eV": -4.4}, "O 2p": {"electrons_per_atom": 5.0, "centre_eV": -3.45, "lower_mark_eV": -7.1, "upper_mark_eV": -1.6}}, "shares_within_0.3_eV_of_the_valence_band_top_percent": {"O 2p": 75, "Bi 6s": 21, "Bi 6p": 1, "the rest": 2}, "shares_within_0.3_eV_of_the_conduction_band_bottom_percent": {"O 2p": 43, "Pb 6s": 30, "Bi 6p": 12, "Bi 6s": 2, "Te 5s": 1, "the rest": 10}, "shares_of_the_highest_filled_state_percent": {"O 2p": 78, "Bi 6s": 21, "the rest": 1}, "shares_of_the_lowest_empty_state_percent": {"O 2p": 41, "Pb 6s": 29, "Bi 6p": 16, "Bi 6s": 4, "Te 5s": 1, "the rest": 9}}, "structure": {"cell": {"a": 7.1, "b": 7.308, "c": 6.848}, "sites": [["Pb", "2a", 0, 0, 0], ["Bi", "4l", 0, 0.5, 0.2564], ["Te", "2d", 0, 0, 0.5], ["O", "4g", 0.2894, 0, 0], ["O", "4h", 0.2706, 0, 0.5], ["O", "8n", 0, 0.1775, 0.2848]], "relaxed_in": "r²SCAN", "starting_structure": "a calculated one from the Alexandria database"}, "ground_state": {"method": "r²SCAN", "program": "our DFT code", "energy_above_hull_meV_per_atom": 94, "magnetic_order": "none"}, "notes_on_the_results": {"notes": ["The remaining notes are on the crystal's structure and ground state.", "At its size, the gap in r²SCAN is typically 20 to 40% too narrow, by our tests, and can be under half the real one."]}, "run_times": {"this_property": ["Our DFT code, r²SCAN single point with density of states (12 atoms, 180 k-points, 968-point k-mesh for the density of states): 24 s on 16 vCPUs (Intel Xeon)."]}}